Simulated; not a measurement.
{"formula": "CuInO2", "space_group": "P6_3/mmc", "property": "point defect", "of": {"defect": "Mg on Cu's site"}, "method": {"name": "HSE06 supercell at one k-point, with the atoms held where r²SCAN left them after a search in PBEsol, and corrected for its size", "program": "VASP 6.6.1, with our DFT code for the band gap and the permittivities, and pydefect 0.10.1 for the correction"}, "notes": ["Charges from +1 to −1 were calculated, in a supercell of 72 atoms whose images lie 9.9 Å apart. There, at one mean-value k-point, away from Γ, VASP relaxed eight defect structures with PBEsol, and then, with r²SCAN, the best at each charge that the defect held. A relaxation stops, often at its first step in the second functional, once it is predicted to gain under 4 meV more in the first or 8 meV in the second, and that gain is counted. One that runs out of steps may have up to 50 meV left. The size correction (after Kumagai and Oba) uses a static permittivity of 6.7 to 9.0 by axis.", "Only the nearest neighbours are listed, so longer bonds may be left out.", "A shallow level's depth isn't the hybrid's own, since the model takes its mass and permittivity from the study in r²SCAN.", "The remaining notes are on the crystal's structure and ground state.", "r²SCAN binds monovalent Cu in oxides too weakly against divalent Cu and the metal, by about 0.1 eV for each Cu atom in our test against measurement. So it makes Cu₂O unstable against CuO and Cu, though the real one is stable.", "r²SCAN puts Cu's and Ag's filled d levels too high, so such a compound's gap is typically 0.8 to 1.5 eV too narrow, and can close."], "caution": "Some of these results are doubtful; see the notes after them.", "structure": {"cell": {"a": 3.307, "c": 11.545}, "sites": [["Cu", "2c", "1/3", "2/3", 0.25], ["In", "2a", 0, 0, 0], ["O", "4f", "1/3", "2/3", 0.0916]], "relaxed_in": "r²SCAN", "starting_structure": "a calculated one from the Open Quantum Materials Database"}, "values": {"host_band_gap_eV": 1.68, "stable_charges": [1, 0], "transition_levels": [{"charges": "+1/0", "above_valence_band_eV": 1.58, "below_conduction_band_eV": 0.1, "kind": "shallow donor"}]}, "ground_state": {"method": "r²SCAN", "program": "our DFT code", "energy_above_hull_meV_per_atom": 21, "magnetic_order": "none"}, "notes_on_the_results": {"notes": ["VASP then ran HSE06 on two of the defect's structures and on the perfect cell, with the atoms held. Those are the states that were stable in r²SCAN or might become so, and the hybrid hasn't tested any other charge. The valence-band top is the perfect cell's highest level, moved by r²SCAN's step from its k-point to the true top, and the gap of 1.7 eV is HSE06's by our DFT code.", "As the Fermi level rises through the gap, the defect's charge goes from +1 to 0. (+1/0) is shallow: no deeper state of its electron was found, and a hydrogen-like model with a calculated band mass of 0.5 free-electron masses binds it by roughly 0.1 eV. No negative state was found to be stable in the gap.", "Counting from the valence-band top, the study from r²SCAN's energies, in the same gap, has (+1/0) shallow, about 0.1 eV from the conduction-band bottom by a hydrogen-like model.", "At a charge of +1, it has 2 O at 1.90 Å, where Cu had 2 O at 1.83 Å, and lies 0.6 Å off the site.", "In HSE06 some of the charge is in a band at a charge of 0, so that state is left out.", "At a charge of −1 the extra electrons spread widely from each of the search's usual starting structures that settled in PBEsol, whose conduction band lies too low. So two distorted starting structures were relaxed again at a k-point where that band lies 1.09 eV higher. None gave a settled structure with those electrons localised in the gap. A DX centre isn't ruled out.", "These further numbers aren't settled. A state at a charge of 0 isn't counted, since some of the charge is in a band. If it is counted, then by HSE06's own states, at +1 and 0, (+1/0) lies 0.11 eV inside the conduction band. The energy of so spread an electron depends on the cell. At its one k-point, the perfect crystal's lowest empty level lies 0.55 eV above the conduction-band bottom, and the electron gains up to 0.13 eV by exchange with itself."], "on_the_method": {"known_error": "Twenty donors' levels were 0.13 eV from measured ones on average, but the eight deeper than 0.1 eV were 0.3 off and the worst 1.2."}}, "run_times": {"this_property": ["Our DFT code, r²SCAN single point (8 atoms, 98 k-points): 5 s on 4 vCPUs (AMD EPYC).", "Our DFT code, HSE06 single point with band energies (8 atoms, 192 k-points, bands at 2 k-points): 37 s on 16 vCPUs (AMD EPYC).", "Our DFT code, r²SCAN single point with band energies (8 atoms, 243 k-points, bands at 4 k-points): 5 s on 4 vCPUs (AMD EPYC).", "Our DFT code, r²SCAN DFPT Γ-point phonons, permittivity and Born charges with their ground state (8 atoms, 300 k-points, further k-points of its own for the field's response): 36 s on 16 vCPUs (AMD EPYC).", "pydefect, finite-size charge corrections, 7 runs: 2 to 3 s each on 4 vCPUs, summing to 15 s.", "Its runs, timed or not, include those on the perfect crystal, and the semilocal search for the defect's structures."]}}